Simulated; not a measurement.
{"step": "CH3F* → CH3* + F*", "face": "RuAl(110)", "about": "Part of a network of reactions for the thermal atomic layer deposition of RuAl on itself. The slab was cut from the crystal at rev-vdW-DF2's lattice (a = 2.993 Å), and is 6.3 Å thick, with its lowest 50% of atoms held and Al and Ru outermost. In rev-vdW-DF2 its surface energy is 42% above that of the lowest face that was tried, (100), at chemical potentials midway between those of the film's equilibria with its two neighbouring solids. In rev-vdW-DF2's tests of this slab with Cl, CO and an adatom, a finer k-mesh than the energies' moved an energy of adsorption by up to 0.007 eV (0.4%), a wider cell (where the site was the same) by 0.01 eV (0.6%), and more held layers by 0.05 eV (2.7%), where the percentages are of those energies' mean size. The clean slab has no moment in rev-vdW-DF2, but r²SCAN+rVV10 has a magnetic state that is 1 meV an atom lower, which isn't used.", "method": "Plane-wave PAW DFT in our DFT code. rev-vdW-DF2 made the structures and vibrations, from starts that learned potentials proposed, and r²SCAN+rVV10, optB88-vdW and RPBE are single points on those structures. optB88-vdW is close kin to rev-vdW-DF2, so their agreement shows little, and RPBE has no dispersion, so it binds large fragments too weakly. A star marks what is adsorbed. Each fragment is alone in its cell on a clean face, where a film that grows is crowded and rough. Energies are electronic, with no zero-point energy unless they say so. The slab is Al32Ru32, with its lowest 32 atoms held, in a cell of 1.01 nm² by 22.5 Å, with a dipole correction. Its k-mesh is 2×2 shifted for structures and 3×3 for energies, which are extrapolated from a Gaussian smearing of 0.2 eV. Each energy had a search for lower electronic states. rev-vdW-DF2's also tested for a magnet, and the other methods have spin only where it found one. Wavenumbers are with the slab held still, so by the reduced mass the stretch of a bond to one of its atoms is too low, by up to about half where that atom is much the lighter. Reactants and products are each at their lowest found, and apart, from runs that aren't among those timed here. Free molecules and solids were relaxed in rev-vdW-DF2 too, in cells and meshes of their own, and each method has one cutoff for them and the slab. Atoms count as bonded within 1.22 times the sum of their covalent radii plus 0.1 Å, and hollows of different stacking aren't told apart.", "search": "The learned potential PET-MAD began 18 scans and 40 guesses with the bonds half made, and refined the lowest, which it also tried at 24 other places. Another learned potential climbed from 32 copies of the lowest tops. DFT tried 1 of the lowest paths, and a lower one may exist. Moves between sites and conformers are taken to be faster than the step. One calculator jumped between all these structures, which is the likely cause of any warning on its trajectory's energy.", "known_errors": ["Against 15 barriers of small molecules on Ru, Rh, Ir and NiAl, derived from measurements (three are those of functionals that match molecular beams, one of them RPBE), the mean absolute error was 0.41 eV (46% of the mean size) in rev-vdW-DF2, 0.50 (55%) in r²SCAN+rVV10, 0.35 (39%) in optB88-vdW and 0.16 (18%) in RPBE. On average rev-vdW-DF2 put the 7 from the gas 0.56 eV (77%) too low, the 5 splittings on the surface 0.29 eV (31%) too low and the 3 recombinations 0.28 eV (22%) too high. In rev-vdW-DF2, 29 differences between them of over 0.2 eV (0.87 on average) were 58% off, and 86% had the right sign. So rev-vdW-DF2 missed our pass mark (0.2 eV and 25%, with differences under 50% off and 85% right in sign). RPBE met it. Trends between faces are barely tested. No measured case had a halogen, a precursor or a large ligand, or was on Mo or a silicide.", "A random 162 steps were searched again on PET-MAD alone, about three times as hard and from another seed. In rev-vdW-DF2 its top was over 0.1 eV lower (about 14% of a typical barrier) in 24, and that much higher in 11. Only 10 of the lower ones were converged saddles that lead to the products, and those were at most 0.5 eV lower.", "As a test of the program alone, VASP made r²SCAN+rVV10 single points on the same structures for 1099 steps of smaller fragments without spin. Its barriers differed from our DFT code's by a mean 0.004 eV (0.6% of their mean size), and by at most 0.03."], "outcome": "The top is a saddle that was converged on DFT's forces, with a negative curvature along its mode. DFT relaxations from its two sides gave the structures before and after it. Those could stop at 0.05 eV/Å, so either may be a shelf and no true minimum. The saddle's mode hardly changes the reacting C–F distance, so it's mainly another motion, such as a turn, a slide or an approach to the slab.", "top_above_the_reactants_eV": {"rev-vdW-DF2": 0.51, "r²SCAN+rVV10": 0.54, "optB88-vdW": 0.62, "RPBE": 0.66, "range": "0.15 eV, 26% of their mean size (0.11 eV without RPBE)"}, "top_above_the_free_molecule_eV": {"rev-vdW-DF2": 0.24, "r²SCAN+rVV10": 0.16, "optB88-vdW": 0.3, "RPBE": 0.77, "range": "0.61 eV, 166% of their mean size (0.14 eV without RPBE)", "signs": "agree"}, "reaction_energy_eV": {"rev-vdW-DF2": -1.46, "r²SCAN+rVV10": -1.55, "optB88-vdW": -1.4, "RPBE": -1.03, "range": "0.52 eV, 38% of their mean size (0.15 eV without RPBE)", "signs": "agree"}, "rates": {"about": "By transition-state theory, at kT/h over the highest in free energy of the top and the two sides, with no tunnelling, diffusion or count of equivalent paths. Where two fragments meet, a constant is per site, and is to be multiplied by both coverages. The adsorbate's atoms vibrate harmonically on a rigid slab, with imaginary modes and those under 50 cm⁻¹ raised to that, which understates the entropy of what is loosely bound.", "°C": [200, 300, 400], "forward": {"rev-vdW-DF2_zero_point_change_to_the_top_eV": -0.16, "rev-vdW-DF2_prefactor_over_the_top_at_300_°C_per_s": "7.2e+11", "log10_rate_constant_per_s": {"rev-vdW-DF2": [8.1, 8.7, 9.2], "r²SCAN+rVV10": [7.7, 8.5, 9.0], "optB88-vdW": [6.9, 7.8, 8.4], "RPBE": [6.4, 7.4, 8.1], "range": [1.7, 1.3, 1.1], "range_without_RPBE": [1.2, 0.9, 0.8]}}, "backward": {"rev-vdW-DF2_zero_point_change_to_the_top_eV": -0.02, "rev-vdW-DF2_prefactor_over_the_top_at_300_°C_per_s": "2.9e+13", "log10_rate_constant_per_s": {"rev-vdW-DF2": [-7.3, -3.7, -1.1], "r²SCAN+rVV10": [-8.6, -4.8, -2.0], "optB88-vdW": [-7.9, -4.2, -1.5], "RPBE": [-4.4, -1.3, 0.9], "range": [4.2, 3.5, 2.9], "range_without_RPBE": [1.3, 1.1, 0.9]}}, "from_the_gas": {"about": "Of an ideal gas that is trapped at every collision, and then either leaves or takes this step, on 15 sites a nm².", "collisions_per_site_and_s_at_10_Pa": [14000.0, 13000.0, 12000.0], "log10_chance_per_collision": {"rev-vdW-DF2": [-4.1, -3.7, -3.4], "r²SCAN+rVV10": [-3.2, -3.0, -2.8], "optB88-vdW": [-4.7, -4.2, -3.9], "RPBE": [-9.7, -8.4, -7.4], "range": [6.5, 5.4, 4.6], "range_without_RPBE": [1.5, 1.2, 1.1]}}}, "in_rev-vdW-DF2": {"apart": {"CH3F*": "no bond to the slab", "CH3*": "C to 1 Al and 2 Ru", "F*": "F to 2 Al"}, "along_the_path": {"before": {"eV_against_the_top_on_the_structures_mesh": -0.47, "parting_C1–F5_Å": 1.39, "bonded": "no bond to the slab"}, "top": {"eV_against_the_top_on_the_structures_mesh": 0.0, "parting_C1–F5_Å": 1.4, "bonded": "C to 1 Ru; H to 1 Ru"}, "after": {"eV_against_the_top_on_the_structures_mesh": -2.86, "parting_C1–F5_Å": 3.06, "bonded": "C to 2 Al and 2 Ru; H to 2 Ru (×2); F to 1 Al"}}, "at_the_top": {"bonds_to_the_slab_Å": {"C1–Ru(s)": [2.3], "H4–Ru(s)": [1.68]}, "own_bonds_Å": {"C1–H2": 1.1, "C1–H3": 1.1, "C1–F5": 1.4}, "bader_charge_e": -0.22, "bader_charges_e": {"C1": 0.36, "H2": 0.06, "H3": 0.04, "H4": -0.03, "F5": -0.65}, "work_function_eV": {"clean": 4.91, "with_it": 4.85}, "d_band_centre_of_the_bonded_atoms_when_clean_eV": -0.83, "largest_move_of_a_slab_atom_Å": 0.15, "wavenumbers_cm-1": "939i 35 59 113 167 380 540 746 929 1151 1209 1404 1788 2958 3022", "structure_Å": "C1 0.00 0.00 2.41; H2 0.37 1.02 2.53; H3 -0.88 -0.15 3.05; H4 -0.68 -0.81 1.36; F5 1.00 -0.89 2.84; Ru(s) -0.10 0.16 0.12"}}, "notes": ["Past the top further bonds part, to give CH* + F* + 2 H*, so the path doesn't end at the equation's products, and any backward rate follows only from detailed balance.", "In RPBE the reactant lies above the free molecule at this structure, so that method's rates here mean little.", "No barrier was sought between the gas and its adsorbed state."], "run_times": ["a search for a fragment's poses with the learned potential PET-MAD (69 atoms): 170 s on 16 vCPUs (Intel Xeon).", "a search for a step's saddles with the learned potential PET-MAD (69 atoms): 884 s on 16 vCPUs (Intel Xeon).", "rev-vdW-DF2 search for a saddle and its ends in our DFT code, with the learned potential PET-MAD choosing the steps (69 atoms): 1,545 s on 16 vCPUs (Intel Xeon).", "rev-vdW-DF2 relaxation of a slab in our DFT code (64 atoms): 22 s on 16 vCPUs (AMD EPYC).", "rev-vdW-DF2 single point on a slab in our DFT code, with a search for lower electronic states, 3 runs (64 to 69 atoms): 40 to 566 s each on 16 vCPUs (Intel Xeon).", "r²SCAN+rVV10 single point on a slab in our DFT code, with a search for lower electronic states, 2 runs (64 to 69 atoms): 60 to 166 s each on 16 vCPUs (AMD EPYC, Intel Xeon).", "optB88-vdW single point on a slab in our DFT code, with a search for lower electronic states, 2 runs (64 to 69 atoms): 52 to 61 s each on 16 vCPUs (AMD EPYC, Intel Xeon).", "RPBE single point on a slab in our DFT code, with a search for lower electronic states, 2 runs (64 to 69 atoms): 22 to 27 s each on 16 vCPUs (AMD EPYC, Intel Xeon).", "searches for saddles and their ends with a learned potential, and not DFT (69 atoms): 23 s on one shared H100.", "rev-vdW-DF2 force constants of an adsorbate by finite differences in our DFT code (69 atoms): 237 s on 16 vCPUs (AMD EPYC)."]}